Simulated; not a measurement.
{"formula": "Ba3OsN3", "space_group": "P6_3/m", "property": "refractive index and optical absorption", "method": {"name": "r²SCAN by independent particles, moved to HSE06's gap, without excitons, local fields, phonons or spin–orbit coupling", "program": "dft", "known_error": "We have no test on magnets, and in our tests on 54 other crystals with direct gaps over 1.2 eV, it missed the refractive index measured below the gap by 3% on average."}, "notes": ["In a magnet one shift for all transitions is crude, and those within an ion's own shell, which colour many such crystals, are missing. If p, d or f levels of Os form a band edge, spin–orbit coupling mixes them, which can brighten a weak or forbidden transition, though not one that parity forbids, and can shrink the spread between polarisations.", "Spin–orbit coupling, which is left out, may change the gap and this spectrum.", "The onsets share the error of HSE06's gap. In our one test on a magnet of a 4d or 5d metal HSE06's gap was about 2 eV wider than the measured one, and in 44 magnetic insulators of 3d metals it missed by 0.7 eV on average.", "The remaining notes are on the crystal's structure and ground state.", "The magnetic orders were compared without spin–orbit coupling, which is strong on Os, and can change which is lowest.", "r²SCAN can choose the wrong magnetic order, or give one to a crystal that really has none."], "caution": "Some of these results are doubtful; see the notes after them.", "structure": {"cell": {"a": 8.165, "c": 5.636}, "sites": [["Ba", "6h", 0.3631, 0.1015, 0.25], ["Os", "2c", "1/3", "2/3", 0.25], ["N", "6h", 0.1161, 0.6832, 0.25]], "relaxed_in": "r²SCAN", "starting_structure": "a calculated one from the Materials Project"}, "values": {"refractive_index_at_long_wavelengths": 3.85, "electronic_permittivity": 14.9, "refractive_index_at_589_nm": 2.19, "refractive_index_at_589_nm_by_polarisation": {"across c": 2.24, "along c": 2.13}, "birefringence_at_long_wavelengths": 0.129, "birefringence_at_589_nm": 0.115, "abbe_number": null, "onset_of_direct_absorption_at_1_per_μm_eV": 0.54, "onset_above_band_gap_eV": 0.05, "onset_of_direct_absorption_at_10_per_μm_eV": 0.61, "direct_absorption_at_589_nm_per_μm": 12, "efficiency_of_an_ideal_solar_cell_0.5_μm_thick_by_direct_absorption_percent": 13.9}, "ground_state": {"method": "r²SCAN", "program": "dft", "energy_above_hull_meV_per_atom": 0, "magnetic_order": "antiferromagnetic"}, "notes_on_the_results": {"notes": ["Every transition is moved down by 0.01 eV, which makes the least direct gap 0.54 eV, as in HSE06. The band gap in HSE06 is 0.49 eV, and without phonons nothing is absorbed between the two.", "The transition across r²SCAN's least direct gap, at A, is weak: its Kane energy 2|p|²/m is 0.69 eV, as a mean over polarisations (0.00 across c and 2.1 along c). The first transition at that point whose mean Kane energy is 1 eV or more lies 0.96 eV higher. But absorption is strong just above that gap, so the transition across the least direct gap doesn't describe the edge.", "Some polarisation reaches 1 per μm at 0.54 eV, and at 0.63 eV all of them do, a spread of 0.09 eV. By axis, it is first reached at 0.63 eV across c and 0.54 eV along c.", "Up to 8 eV, the mean ε₂, smoothed by 0.1 eV, has peaks of 15 at 0.9 eV, 7.8 at 3.8 eV, 7.1 at 5.1 eV and 5.0 at 7.1 eV.", "Light of 589 nm lies above the direct gap, so the index there is the real part of a complex one, which we haven't tested and which can change fast with the wavelength. The mean index rises by 0.3710 from 656 to 486 nm, for an Abbe number of 3.2, which doesn't count, since the crystal absorbs at or near those wavelengths.", "Sunlight (AM1.5G) offers 66.8 mA/cm² above the band gap of 0.49 eV, of which a film 500 nm thick on a mirror, with no reflection at its front, absorbs 65.3. With only the radiative loss of a perfect absorber with that gap, a film's efficiency would be 13.9%.", "HSE06 can hold up moments and open a false gap in a compound of a 4d or 5d metal that is really a metal, as many ruthenates and molybdates are.", "The remaining notes are on the crystal's structure and ground state.", "Without a U, the gap in r²SCAN of a compound with moments on an open d shell can be several times too narrow."]}, "run_times": {"this_property": ["HSE06 single point with band energies (14 atoms, 36 k-points, bands at 3 k-points, spin-polarised): 52 s on 16 vCPUs (AMD EPYC).", "PBEsol+U single point, 4 runs (14 atoms, 12 k-points, spin-polarised): 8 to 25 s each on 4 vCPUs, summing to 62 s.", "PBEsol+U search for the lowest filling of the orbitals (14 atoms, 12 k-points, spin-polarised, light settings): 11 s on 4 vCPUs (AMD EPYC).", "HSE06 single point with band energies (14 atoms, 36 k-points, bands at 3 k-points, spin-polarised): 2.2 min on 16 vCPUs (AMD EPYC).", "r²SCAN single point with independent-particle optics, 2 runs (14 atoms, 175 k-points, spin-polarised): 33 s (1 k-point for the optics, 61 empty bands) and 12 min (101 empty bands, k·p interpolation between the k-points) on 16 vCPUs (AMD EPYC).", "Together these used 4.2 vCPU-hours."]}}